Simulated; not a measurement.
{"formula": "SrLaMnTaO6", "space_group": "Pc", "property": "band gap and magnetic moments under pressure", "method": {"name": "r²SCAN+U (U = 1.7 eV on Mn), from cells of slightly less and more volume with the shape and atoms relaxed, at 0 K", "program": "dft", "known_error": "In our tests of r²SCAN on nine mostly stiff crystals without moments, the gap's dE/d ln V was on average 1.0 eV from the measured one and its dE/dP 7 meV per GPa, though a soft crystal's error per GPa can be many times that, and those tests say nothing of a magnet's slopes."}, "notes": ["The slopes leave out spin–orbit coupling, which can change them.", "The remaining notes are on the crystal's structure and ground state.", "In our tests on oxides of divalent Mn or Ni, the gap in r²SCAN with a U was mostly too narrow, by up to 1.8 eV.", "r²SCAN+U can choose the wrong magnetic order, or give one to a crystal that really has none."], "structure": {"cell": {"a": 5.681, "b": 5.791, "c": 9.863, "beta": 125.13}, "sites": [["Sr", "2a", 0, 0.2137, 0], ["La", "2a", 0.4795, 0.2973, 0.4973], ["Mn", "2a", 0.2414, 0.2455, 0.7498], ["Ta", "2a", 0.7424, 0.2467, 0.2502], ["O", "2a", 0.0751, 0.0564, 0.2978], ["O", "2a", 0.4303, 0.4508, 0.2131], ["O", "2a", 0.5089, 0.038, 0.7021], ["O", "2a", 0.5799, 0.2793, 0.0124], ["O", "2a", 0.8865, 0.2251, 0.4894], ["O", "2a", 0.9933, 0.48, 0.7975]], "relaxed_in": "r²SCAN+U (U = 1.7 eV on Mn)", "starting_structure": "a calculated one from the Materials Project"}, "values": {"gap_slope_with_pressure_meV_per_GPa": -49.3, "gap_slope_with_log_volume_eV": 7.34, "least_direct_gap_slope_with_log_volume_eV": 7.4, "log_moment_slope_with_log_volume": 0.08, "hydrostatic_bulk_modulus_GPa": 149}, "ground_state": {"method": "r²SCAN+U", "program": "dft", "energy_above_hull_meV_per_atom": 0, "band_gap_eV": 3.04, "band_gap_with_spin_orbit_eV": 3.02, "magnetic_order": "antiferromagnetic"}, "notes_on_the_results": {"notes": ["With 2% less and more volume (steps of 0.02 in ln V), and the shape and atoms relaxed, in the same magnetic order, the pressure changes by +3.11 and −2.84 GPa, which is a bulk modulus of 149 GPa. Each 1% of volume changes a by 0.28%, b by 0.39% and c by 0.32%, and the angles too.", "The r²SCAN+U gap changes by −150 meV when squeezed and by +144 meV when stretched, so dE/d ln V is 7.34 eV and dE/dP is −49.3 meV per GPa.", "The least direct gap changes by −150 meV when squeezed and by +147 meV when stretched, so its dE/d ln V is 7.40 eV and its dE/dP is −49.8 meV per GPa.", "The integral of the spin density's size, which is 0.50 μB per atom, changes by −0.16% when squeezed and by +0.15% when stretched, so d ln m/d ln V is 0.08."]}, "run_times": {"this_property": ["r²SCAN+U relaxation in a fixed cell, 9 runs (40 atoms, 80 k-points, spin-polarised): from 2.4 min (3 steps) to 9.3 min (4 steps) on 16 vCPUs, summing to 46 min.", "r²SCAN+U single point with band energies, 3 runs (40 atoms, 80 k-points, spin-polarised): from 1.9 min (bands at 50 k-points) to 2.1 min (bands at 49 k-points) on 16 vCPUs (AMD EPYC), summing to 5.9 min.", "Together these used 14 vCPU-hours."]}}